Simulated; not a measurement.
{"formula": "La3Cu4P4O2", "space_group": "I4/mmm", "property": "phonon spectrum", "method": {"name": "harmonic phonons by finite displacements in r²SCAN", "program": "The DFT code for the forces and phonopy 4.13 for the interpolation, with our own scripts for the force constants and sums", "known_error": "In our tests on crystals that r²SCAN makes metals without moments, the entropy at 298 K was typically 2% from the measured one and at worst 13% too low (13 crystals), the highest optical frequency at Γ, without any longitudinal shift, typically 4% and at worst 14% (14), and the zone's boundary wasn't tested."}, "notes": ["The force constants are from frozen waves at 10 distinct wavevectors, on a superlattice that is at least 11 Å across. The softest waves were calculated again with more k-points.", "The electrons are smeared by 0.15 eV, which weakens any anomaly that comes from the Fermi surface.", "The sums over the modes are given whether or not the crystal survives to each temperature, and leave out anharmonicity, thermal expansion and the electrons' part.", "The k-points can move a metal's low modes far: in our tests a denser mesh raised one by half in one metal, and made a large imaginary one real in another.", "An instability that the Fermi surface causes between the calculated wavevectors could be missed, as could a weak one to a uniform strain.", "The Debye temperature is that of a Debye spectrum with the same mean frequency, and can lie far from the usual one, which rests on the sound waves.", "The dispersion's lines are in the reciprocal axes of the conventional cell, and run from Γ up to the wave that doubles the primitive cell.", "Wavevectors q are in the reciprocal axes of the conventional cell."], "values": {"has_imaginary_modes": false, "highest_frequency_cm-1": 530, "optical_frequencies_at_gamma_cm-1": [49, 49, 59, 59, 77, 77, 77, 77, 80, 107, 107, 112, 119, 119, 119, 123, 128, 178, 200, 228, 228, 236, 236, 276, 281, 287, 287, 290, 290, 301, 312, 312, 373, 441, 441, 442], "frequencies_at_zone_boundary_cm-1": {"q = (0, 0, 1)": [31, 31, 33, 33, 52, 53, 59, 59, 76, 76, 80, 80, 106, 106, 118, 119, 119, 119, 123, 128, 178, 201, 229, 229, 236, 236, 251, 286, 286, 291, 291, 295, 301, 312, 312, 372, 439, 441, 441], "q = (1/2, 0, 1/2)": [58, 74, 74, 78, 82, 85, 88, 96, 97, 99, 100, 100, 106, 108, 109, 128, 142, 153, 158, 186, 187, 189, 226, 230, 254, 262, 283, 284, 285, 288, 296, 300, 331, 332, 377, 380, 380, 467, 467], "q = (1/2, 1/2, 0)": [73, 87, 91, 92, 94, 100, 101, 102, 103, 113, 118, 119, 131, 132, 133, 133, 144, 152, 153, 199, 204, 204, 261, 262, 282, 283, 283, 284, 284, 285, 287, 287, 297, 302, 305, 308, 367, 530, 530]}, "dispersion_cm-1": {"(ζ, 0, 0)": {"ζ = 0": [0, 0, 0, 49, 49, 59, 59, 77, 77, 77, 77, 80, 107, 107, 112, 119, 119, 119, 123, 128, 178, 200, 228, 228, 236, 236, 276, 281, 287, 287, 290, 290, 301, 312, 312, 373, 441, 441, 442], "ζ = 1/2": [58, 74, 74, 78, 82, 85, 88, 96, 97, 99, 100, 100, 106, 108, 109, 128, 142, 153, 158, 186, 187, 189, 226, 230, 253, 262, 283, 285, 285, 286, 298, 299, 331, 332, 377, 380, 380, 467, 467], "ζ = 1": [31, 31, 33, 33, 52, 53, 59, 59, 76, 76, 80, 80, 106, 106, 118, 119, 119, 119, 123, 128, 178, 201, 229, 229, 236, 236, 251, 286, 286, 291, 291, 295, 301, 312, 312, 372, 439, 441, 441]}, "(ζ, ζ, 0)": {"ζ = 0": [0, 0, 0, 49, 49, 59, 59, 77, 77, 77, 77, 80, 107, 107, 112, 119, 119, 119, 123, 128, 178, 200, 228, 228, 236, 236, 276, 281, 287, 287, 290, 290, 301, 312, 312, 373, 441, 441, 442], "ζ = 1/4": [56, 70, 78, 80, 83, 84, 85, 92, 104, 105, 105, 106, 107, 116, 134, 135, 136, 137, 140, 165, 185, 191, 243, 246, 254, 262, 268, 273, 287, 290, 291, 295, 301, 309, 359, 372, 378, 474, 500], "ζ = 1/2": [73, 87, 91, 92, 94, 100, 101, 102, 103, 113, 118, 119, 131, 132, 133, 133, 144, 152, 153, 199, 204, 204, 261, 262, 282, 283, 283, 284, 284, 285, 287, 287, 297, 302, 305, 308, 367, 530, 530]}, "(0, 0, ζ)": {"ζ = 0": [0, 0, 0, 49, 49, 59, 59, 77, 77, 77, 77, 80, 107, 107, 112, 119, 119, 119, 123, 128, 178, 200, 228, 228, 236, 236, 276, 281, 287, 287, 290, 290, 301, 312, 312, 373, 441, 441, 442], "ζ = 1/2": [17, 17, 28, 44, 44, 59, 59, 71, 76, 76, 78, 78, 106, 106, 116, 119, 119, 119, 123, 128, 179, 200, 228, 228, 236, 236, 261, 286, 286, 290, 290, 291, 301, 312, 312, 372, 440, 441, 441], "ζ = 1": [31, 31, 33, 33, 52, 53, 59, 59, 76, 76, 80, 80, 106, 106, 118, 119, 119, 119, 123, 128, 178, 201, 229, 229, 236, 236, 251, 286, 286, 291, 291, 295, 301, 312, 312, 372, 439, 441, 441]}}, "density_of_states": {"bin_width_cm-1": 40, "percent_of_modes": [0, 11, 25, 13, 7, 4, 9, 17, 3, 5, 1, 2, 2, 1]}, "mean_frequency_cm-1": 202, "mean_frequency_by_element_cm-1": {"La": 129, "Cu": 117, "P": 255, "O": 374}, "debye_temperature_of_the_mean_frequency_K": 387, "widest_gap_cm-1": 22, "branch_groups": [{"branches": 22, "range_cm-1": [0, 204], "kinetic_energy_percent": {"Cu": 50, "La": 39, "P": 10}}, {"branches": 17, "range_cm-1": [226, 530], "kinetic_energy_percent": {"P": 57, "O": 34}}], "zero_point_energy_meV_per_atom": 37.5, "vibrational_free_energy_meV_per_atom": {"50 K": 37, "100 K": 33, "200 K": 16, "298 K": -12, "600 K": -138, "1000 K": -364}, "vibrational_entropy_J_per_K_mol_atoms": {"50 K": 3.4, "100 K": 10.5, "200 K": 22.6, "298 K": 31.2, "600 K": 47.8, "1000 K": 60.3}, "isochoric_heat_capacity_J_per_K_mol_atoms": {"50 K": 6.9, "100 K": 14.0, "200 K": 20.4, "298 K": 22.6, "600 K": 24.3, "1000 K": 24.7}, "isochoric_specific_heat_at_298_K_J_per_g_K": 0.356, "mean_on_site_force_constant_N_per_m": {"La": 162, "Cu": 63, "P": 129, "O": 140}, "rms_displacement_along_one_axis_at_298_K_Å": {"La": 0.074, "Cu": 0.115, "P": 0.085, "O": 0.081}, "rms_displacement_along_one_axis_at_0_K_Å": {"La": 0.033, "Cu": 0.052, "P": 0.05, "O": 0.056}, "rms_displacement_by_axis_at_298_K_Å": {"La": {"c": 0.081, "perpendicular to c": 0.07}, "Cu": {"c": 0.104, "perpendicular to c": 0.12}, "P": {"c": 0.085, "perpendicular to c": 0.085}, "O": {"c": 0.092, "perpendicular to c": 0.075}}}, "structure": {"cell": {"a": 4.042, "c": 26.889}, "sites": [["La", "2a", 0, 0, 0], ["La", "4e", 0, 0, 0.296], ["Cu", "8g", 0, 0.5, 0.0934], ["P", "4e", 0, 0, 0.1369], ["P", "4e", 0, 0, 0.4581], ["O", "4d", 0, 0.5, 0.25]], "relaxed_in": "r²SCAN", "starting_structure": "a calculated one from the Materials Project"}, "ground_state": {"method": "r²SCAN", "program": "dft", "energy_above_hull_meV_per_atom": 0, "magnetic_order": "none"}, "notes_on_the_results": {"notes": ["The zone's boundary is listed only where a wave doubles the cell. The softest mode there has 48% of its kinetic energy on Cu, 31% on La and 21% on P, and moves the atoms mostly perpendicular to c."]}, "run_times": {"this_property": ["r²SCAN single point (13 atoms, 576 k-points): 34 s on 4 vCPUs (AMD EPYC).", "r²SCAN single point, 84 runs: from 14 s (13 atoms, 1,024 k-points) to 5.8 min (52 atoms, 144 k-points) on 16 vCPUs, summing to 4.1 h.", "phonopy, phonon spectrum and thermal properties from given force constants (13 atoms): 2 s on 4 vCPUs (AMD EPYC).", "phonopy, phonon density of states from given force constants (13 atoms): 2 s on 4 vCPUs (AMD EPYC).", "phonopy, phonon dispersion from given force constants (13 atoms): 2 s on 4 vCPUs (AMD EPYC).", "Together these used 65 vCPU-hours."]}}